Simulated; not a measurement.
{"formula": "BaHfF6", "space_group": "Cmme", "property": "large polarons", "method": {"name": "r²SCAN, by Fröhlich's model and Feynman's solution of it, from the band masses, the Born charges and the vibrations at Γ", "program": "dft", "known_error": "In our tests on six simple semiconductors and halides, the electrons' coupling lay within 20% of the value that follows from measurements in five (listed by Devreese, arXiv:cond-mat/0004497) and was half of it in CuCl (whose measured phonon we took from memory), and holes, edges of d or f bands and compounds of Pb, Bi or Po weren't tested."}, "notes": ["Spin–orbit coupling is left out. Where an edge is made of the levels of Hf, other than s levels, it can change that carrier's mass severalfold, and the other values change with the mass.", "Masses are in electron masses, at the polar phonons' energy from each band edge, and α is the Fröhlich coupling. The model leaves out short-range forces, which can trap a carrier whatever its α.", "Here k is in the reciprocal vectors of the cell that is given.", "The remaining notes are on the crystal's structure and ground state.", "The gap of a halide in r²SCAN is typically 25 to 35% too narrow, by our tests.", "With spin–orbit coupling a gap in r²SCAN is usually too narrow, so it needn't be nearer the real one than the gap without."], "caution": "Some of these results are doubtful; see the notes after them.", "structure": {"cell": {"a": 7.578, "b": 11.487, "c": 5.459}, "sites": [["Ba", "4g", 0, 0.25, 0.4375], ["Hf", "4a", 0.25, 0, 0], ["F", "8m", 0, 0.0656, 0.1571], ["F", "16o", 0.1922, 0.1259, 0.7525]], "relaxed_in": "r²SCAN", "starting_structure": "a calculated one from the Materials Project"}, "values": {"electron_frohlich_coupling": null, "electron_polaron_binding_meV": null, "electron_polaron_mass_m_e": null, "hole_frohlich_coupling": 10.3, "hole_polaron_binding_meV": null, "hole_polaron_mass_m_e": null, "mean_longitudinal_polar_phonon_meV": 44}, "ground_state": {"method": "r²SCAN", "program": "dft", "energy_above_hull_meV_per_atom": 9, "magnetic_order": "none"}, "notes_on_the_results": {"notes": ["ε∞ is 2.41 and ε₀ is 9.98, and 1/ε∞ − 1/ε₀, as a mean over directions, is 0.313. The longitudinal polar modes that screen most lie between 23 and 69 meV.", "Electrons, at the zone-boundary point k = (0, 1, 0): the conductivity mass is 9.5, and α uses ⟨√m⟩² = 6.3, over 2 bands. Summed over the polar modes, α is 14.16, and with a mean phonon of 44 meV the length √(ħ/2mω) is 3.7 Å. The polaron is bound by 1060 meV, and its mass is 6300. The bands' mixing, which is left out, would make the polaron heavier. By direction and band, the masses run from about 0.92 to 27 or more, so one mass stands for them only roughly. The polaron's binding and mass are unsure, since so strongly coupled a carrier may well trap itself and hop, which a large polaron's model doesn't describe. Many carriers would lie further from the edge than the band was followed, so the conductivity mass and the polaron's mass are rough. None of these numbers for the electrons counts as a value, since in r²SCAN another valley at the zone-boundary point k = (0, 0, 0.5), or a flat stretch of the band, lies within 0.05 eV of their edge, and the model leaves that out.", "Holes, at Γ: the conductivity mass is 2.5, and α uses ⟨√m⟩² = 3.4. Summed over the polar modes, α is 10.28, and with a mean phonon of 44 meV the length √(ħ/2mω) is 5.0 Å. The polaron is bound by 623 meV, and its mass is 690. With the band's anisotropy, the coupling adds to the polaron's mass, to first order, as α = 15.99 would in a round band. By direction and band, the masses run from about 0.75 to 18 or more, so one mass stands for them only roughly. The polaron's binding and mass count as no value, since so strongly coupled a carrier may well trap itself and hop, which a large polaron's model doesn't describe. Another valley at the zone-boundary point k = (0, 1, 0.5), 0.05 eV further from the gap, is left out. At the zone-boundary point k = (0, 1, 0) the valence bands are within 0.05 eV of this edge, which a parabola with that conductivity mass wouldn't be, so the holes' values are rough.", "Each band within 0.12 eV of an edge is calculated out to 0.4 Å⁻¹ from it, and interpolated smoothly between the calculated directions. The conductivity mass is from the carriers' mean squared speed in those bands, by Boltzmann's weights. Their kT is set to two fifths of the phonons' energy, so that a parabolic band's current would be carried at that energy.", "For the coupling and the range of masses, a band is taken as a parabola in each direction, which understates α and the polaron's mass where it flattens further out. Where it doesn't reach the phonons' energy, the parabola is fitted where it comes nearest to that, and is rough. In the coupling, a split-off band counts by its Boltzmann factor at 300 K, or is left out if it's over 0.04 eV away and flat in some direction. A polaron's mass is the conductivity mass times the factor that Feynman's whole solution gives for the ellipsoid that best fits its band.", "The lowest vibration at Γ, at 8i cm⁻¹, is too near zero to tell whether the crystal would distort.", "The remaining notes are on the crystal's structure and ground state.", "The crystal lies 9 meV per atom above another structure of this formula, one built by analogy with a form of BaZrF₆, in space group P2_1/c."]}, "run_times": {"this_property": ["r²SCAN DFPT Γ-point phonons, permittivity and Born charges with their ground state (16 atoms, 48 k-points, further k-points of its own for the field's response): 31 s on 16 vCPUs (AMD EPYC).", "r²SCAN single point with band energies, 2 runs (16 atoms, 48 k-points, bands at 56 k-points): 9 to 10 s each on 16 vCPUs (AMD EPYC).", "r²SCAN single point with band energies, 6 runs (16 atoms, 48 k-points): from 8 s (bands at 4 k-points) to 12 s (bands at 11 k-points) on 4 vCPUs (AMD EPYC), summing to 63 s.", "r²SCAN single point with band energies (16 atoms, 48 k-points, bands at 7 k-points): 26 s on 4 vCPUs (Intel Xeon).", "Together these used 19 vCPU-minutes."]}}